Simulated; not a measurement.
{"formula": "IrPt2", "space_group": "I4/mmm", "property": "plasma frequency and Fermi velocity", "method": {"name": "r²SCAN", "program": "The DFT code and BoltzTraP2 26.3.1", "known_error": "In our tests on 28 metals, its plasma frequencies missed the measured ones by 13% in the median and were mostly too high, most of all in the magnets Fe and FeSn, at 1.7 and 2.6 times the measured."}, "notes": ["BoltzTraP2 interpolated the bands from 918 irreducible k-points. The sums over the Fermi surface are at 300 K, without spin–orbit coupling. The plasma frequency is Drude's, unscreened. All electrons are taken to have one mean free path λ, which isn't calculated. Correlations that make electrons heavier are left out."], "structure": {"cell": {"a": 2.768, "c": 11.695}, "sites": [["Ir", "2a", 0, 0, 0], ["Pt", "4e", 0, 0, 0.337]], "relaxed_in": "r²SCAN", "starting_structure": "a calculated one from the Alexandria database"}, "values": {"plasma_frequency_eV": 7.81, "rms_fermi_velocity_1e5_m_per_s": 4.45, "resistivity_times_mean_free_path_1e-16_ohm_m2": 4.03, "lowest_plasma_frequency_eV": 7.81, "highest_plasma_frequency_eV": 7.82, "resistivity_times_mean_free_path_along_best_axis_1e-16_ohm_m2": 3.94, "resistivity_times_mean_free_path_along_worst_axis_1e-16_ohm_m2": 4.21}, "ground_state": {"method": "r²SCAN", "program": "dft", "energy_above_hull_meV_per_atom": 82, "magnetic_order": "none"}, "notes_on_the_results": {"notes": ["The plasma frequency is 7.82 eV in the ab plane and 7.81 along c, with a root mean square of 7.81. On their own k-mesh, these sums have 1.77 states per eV and atom at the Fermi level.", "The resistivity times λ is 3.94 × 10⁻¹⁶ Ω m² in the ab plane and 4.21 along c, with a harmonic mean of 4.03."]}, "run_times": {"this_property": ["r²SCAN single point with band energies, 5 runs (3 atoms, 1,125 k-points): from 10 s (bands at 157 k-points) to 16 s (bands at 918 k-points) on 4 vCPUs (Intel Xeon), summing to 66 s.", "BoltzTraP2, band interpolation and Boltzmann transport, 3 runs (3 atoms, 8 bands): from 12 s (387 irreducible k-points) to 14 s (918 irreducible k-points) on 4 vCPUs (AMD EPYC), summing to 40 s.", "Together these used 7.1 vCPU-minutes."]}}